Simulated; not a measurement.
{"formula": "NiPdCuAu", "space_group": "I-4m2", "property": "band gap", "method": {"name": "HSE06, without phonons or spin–orbit coupling", "program": "dft", "known_error": "In our tests HSE06 closed several narrow gaps, of up to 0.3 eV, and an optical one of 0.75 eV. A zero can also be false where the real crystal has a lower symmetry."}, "notes": ["The remaining notes are on the crystal's structure and ground state.", "r²SCAN can give a metal moments that are too large, or that the real one lacks, and can choose the wrong order."], "caution": "The crystal's structure or ground state is in some doubt; see the notes after the results.", "structure": {"cell": {"a": 3.942, "c": 7.061}, "sites": [["Ni", "2a", 0, 0, 0], ["Pd", "2c", 0, 0.5, 0.25], ["Cu", "2b", 0, 0, 0.5], ["Au", "2d", 0, 0.5, 0.75]], "relaxed_in": "r²SCAN", "starting_structure": "a calculated one from the Alexandria database"}, "values": {"band_gap_eV": 0.0}, "ground_state": {"method": "r²SCAN", "program": "dft", "energy_above_hull_meV_per_atom": 80, "band_gap_eV": 0.0, "band_gap_with_spin_orbit_eV": 0.0, "magnetic_order": "ferromagnetic", "kind_of_order_is_decided_in_this_method": false}, "notes_on_the_results": {"notes": ["Neither spin has a gap at the Fermi level in HSE06.", "HSE06's result is from a start with a U on the d or f orbitals (but none in the result), which ends 3 meV per atom below the usual start, with no atom moved.", "The remaining notes are on the crystal's structure and ground state.", "The magnetic order is undecided, since an order that lay near or below parallel spins in rougher runs has no final run on this structure.", "A distortion to a lower symmetry strains the crystal by up to 0.3% and shifts atoms by up to 0.02 Å, which is averaged out in the structure that is given."]}, "run_times": {"this_property": ["HSE06 single point with band energies, 2 runs (4 atoms, 245 k-points, bands at 17 k-points, spin-polarised): 37 to 64 s each on 16 vCPUs (AMD EPYC).", "HSE06 single point (4 atoms, 245 k-points, spin-polarised): 73 s on 16 vCPUs (AMD EPYC).", "Together these used 46 vCPU-minutes."]}}